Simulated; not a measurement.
{"material": "ScSi on CdS(000-1)", "family": "semiconductors under one contact", "design": {"semiconductor": "CdS", "face": "(000-1)", "contact": "ScSi"}, "name": "ScSi on CdS(000-1)", "semiconductor": "CdS", "semiconductor_face": "(000-1)", "contact": "ScSi", "contact_structure": "CrB type", "contact_space_group": "Cmcm", "spin": "none, so any magnetic order is left out", "terminating_element": null, "segregated_element": null, "method": "Periodic cells of alternating semiconductor and contact, each with two interfaces and its own orientation of the contact, which takes the strain. The learned potential PET-MAD chose each cell's endings and arrangement. Our DFT code then relaxed all but the semiconductor's middle in r²SCAN (PAW, 480 eV). A barrier joins r²SCAN's Fermi level to the bulk's HSE06 band edges through the electrostatic potential in that middle, with spin–orbit coupling in the valence edge. It is the named face's, and the interface energy is the mean of that face's and the opposite one's. The interface energy is against the bulk semiconductor and the strained contact, whose strain energy is the learned potential's, at the chemical potentials given, which are in the middle of any range that is left free, and against the pure element for any added atoms. That with no reservoir has each cell at the potentials that favour it least, of those that the two crystals allow. A relaxation has settled once its forces are under 0.12 eV/Å and the next step promises under 0.03 eV, or once they are under 0.35 eV/Å and two steps have gained under 0.03 eV.", "check_against_measurements": {"summary": "The calculated electron barriers were compared with 84 published values, for cleanly laid metals and a few silicides on 16 semiconductors, and their difference between two semiconductors under one contact was 0.42 eV off (root mean square), or 0.38 eV without two partly finished cases. Diamond, SiC, GaN and ZnO were then set aside, as their barriers had been 0.6 to 1.2 eV off in separate checks of changing the contact, and on the other eleven it was 0.30 eV off, against 0.58 eV for predicting none, with barriers that were 0.16 eV too low on average, and nearly 0.4 eV on ZnS, ZnTe and CdTe. The difference between two contacts on one III–V crystal was worse than predicting none, and so was that between two nitrides or other such compounds on Si or Ge. On Ge, counting a later comparison, six of the seven contacts that were calculated under 0.35 eV measure 0.49 to 0.60. The ordered alloys, InAs, GaSb, AlSb, AlP, BP, BAs, BeTe, CdSe, the polar faces of CdS, compound contacts on any of these but Si and Ge, hole barriers, interface energies and the effect of changing the face are unchecked.", "properties": {"electron barrier": {"bar": "missed, with an error in a change of 0.42 eV, against a bar of 0.40 and 1.50 for predicting no change, once two partly finished cases are counted", "least_change_taken_as_resolved": "0.45 eV"}}, "failed": {"a barrier's change between two contacts on one III–V crystal": "an error in a change of 0.22 eV, against a bar of 0.40 and 0.17 for predicting no change", "a barrier's change between two nitrides or other such compounds on Si or Ge": "an error in a change of 0.36 eV, against a bar of 0.40 and 0.26 for predicting no change"}}, "notes": ["on this polar face the barrier is rough, as the potential's slope in the semiconductor's middle is followed in a straight line to the face", "every interface is clean and at 0 K; the search lets the outer 3 to 4 Å of each crystal mix, which for a reactive metal can take up most or all of the contact, as that may be only 11 Å thick", "the search is short and can miss the lowest arrangement, and the barriers have no image lowering or band bending", "the k-mesh is shifted to leave out the zone's centre, so states at a band's very edge aren't sampled; a negative barrier means that the Fermi level lies in the band, and its size is rough", "VASP supplied the band edges' small steps from the k-mesh to the true extrema, and the spin–orbit shift", "the search could add or remove outer atoms, so the element that meets the contact needn't be the one that usually ends this face"], "caution": "Some of these results are doubtful; see the notes after them.", "electron_barrier_eV": 0.04, "hole_barrier_eV": 2.13, "hse06_band_gap_eV": 2.16, "interface_energy_J_per_m2": -1.27, "interface_energy_with_no_reservoir_J_per_m2": 0.19, "values_are": "means over the cells", "cells_without_a_result": 0, "barrier_standard_error_eV": 0.28, "barrier_standard_error_is": "from these cells' scatter", "chemical_potentials_against_the_elements_eV": {"Cd": -0.81, "S": -0.81, "Sc": -0.89, "Si": -0.89}, "cells": [{"contact_face": "(110)", "contact_strains_percent": [-1.4, -2.3], "area_angstrom2": 75.3, "formula": "Cd34S41Sc33Si24", "electron_barrier_eV": -0.25, "hole_barrier_eV": 2.41, "interface_energy_J_per_m2": -1.28, "rough_electron_barrier_at_the_opposite_face_eV": 0.31, "depth_of_the_deepest_atom_whose_bonding_differs_from_the_bulks_angstrom": 3.9, "k_mesh": [4, 4, 1], "largest_force_eV_per_angstrom": 0.083, "relaxation_settled": true, "thickest_mixed_layer_angstrom": 1.6, "contact_atoms": 57, "contact_atoms_over_3.6_angstrom_from_the_semiconductors": 40, "structure_from_the_learned_potential": {"lattice_angstrom": [[-6.256, 3.612, 0.0], [-8.341, -7.223, 0.0], [-0.017, 2.492, 38.987]], "species": ["Si", "Si", "Si", "Si", "Si", "Si", "Si", "Si", "Sc", "Sc", "Sc", "Sc", "Sc", "Sc", "Sc", "Sc", "S", "S", "S", "S", "S", "S", "S", "Cd", "Cd", "Cd", "Cd", "Cd", "S", "S", "S", "S", "S", "Cd", "Cd", "Cd", "Cd", "Cd", "S", "S", "S", "S", "S", "Cd", "Cd", "Cd", "Cd", "Cd", "S", "S", "S", "S", "S", "Cd", "Cd", "Cd", "Cd", "Cd", "S", "S", "S", "S", "S", "Cd", "Cd", "Cd", "Cd", "Cd", "S", "S", "S", "S", "S", "Cd", "Cd", "Cd", "Cd", "Cd", "S", "S", "S", "S", "S", "Cd", "Cd", "Cd", "Cd", "Sc", "S", "S", "S", "S", "Sc", "Sc", "Sc", "Sc", "Sc", "Sc", "Sc", "Sc", "Si", "Si", "Si", "Si", "Si", "Si", "Si", "Si", "Sc", "Sc", "Sc", "Sc", "Sc", "Sc", "Sc", "Sc", "Si", "Si", "Si", "Si", "Si", "Si", "Si", "Si", "Sc", "Sc", "Sc", "Sc", "Sc", "Sc", "Sc", "Sc"], "cartesian_positions_angstrom": [[-8.786, -3.114, -15.684], [-11.918, -1.305, -15.68], [-3.054, -0.409, -15.669], [-6.189, 1.4, -15.664], [-7.935, -5.244, -14.987], [-8.443, 1.102, -14.929], [-5.309, -0.7, -14.927], [-11.046, -3.41, -14.935], [-3.958, 1.642, -14.041], [-6.576, -2.896, -14.033], [-9.716, -1.107, -14.032], [-0.842, -0.183, -14.018], [-9.305, -4.292, -12.806], [-12.687, -2.341, -12.8], [-3.706, -1.509, -12.559], [-6.824, 0.298, -12.563], [-2.378, 0.849, -12.31], [-8.191, -2.017, -12.311], [-5.433, 2.616, -12.291], [-5.012, -3.862, -12.286], [-8.302, 1.355, -10.969], [-5.35, -0.751, -10.955], [-7.864, -5.108, -10.882], [-6.322, -3.689, -9.186], [-8.299, -7.112, -9.152], [-4.282, -0.066, -8.745], [-8.34, 0.13, -8.736], [-10.332, -3.659, -8.337], [-8.254, -2.331, -8.106], [-2.114, 1.1, -8.103], [-12.452, -2.428, -8.049], [-6.236, 1.395, -8.027], [-4.323, -2.515, -8.024], [-12.511, -2.408, -5.5], [-4.17, -2.408, -5.5], [-8.341, -2.408, -5.5], [-6.256, 1.204, -5.5], [-10.426, -6.019, -5.5], [-10.426, -3.612, -4.666], [-8.341, 0.0, -4.666], [-6.256, -3.612, -4.666], [-4.17, 0.0, -4.666], [0.0, 0.0, -4.666], [-10.426, -3.612, -2.112], [-8.341, 0.0, -2.112], [-6.256, -3.612, -2.112], [-4.17, 0.0, -2.112], [0.0, 0.0, -2.112], [-12.511, -2.408, -1.277], [-4.17, -2.408, -1.277], [-8.341, -2.408, -1.277], [-6.256, 1.204, -1.277], [-10.426, -6.019, -1.277], [-12.511, -2.408, 1.277], [-4.17, -2.408, 1.277], [-8.341, -2.408, 1.277], [-6.256, 1.204, 1.277], [-10.426, -6.019, 1.277], [-10.426, -3.612, 2.112], [-8.341, 0.0, 2.112], [-6.256, -3.612, 2.112], [-4.17, 0.0, 2.112], [0.0, 0.0, 2.112], [-10.426, -3.612, 4.666], [-8.341, 0.0, 4.666], [-6.256, -3.612, 4.666], [-4.17, 0.0, 4.666], [0.0, 0.0, 4.666], [-12.511, -2.408, 5.5], [-4.17, -2.408, 5.5], [-8.341, -2.408, 5.5], [-6.256, 1.204, 5.5], [-10.426, -6.019, 5.5], [-6.284, 1.16, 8.012], [-12.511, -2.362, 8.017], [-2.08, 1.184, 8.025], [-4.155, -2.451, 8.029], [-8.296, -2.438, 8.032], [-10.428, -3.615, 8.782], [-4.174, -0.02, 8.809], [-8.347, -0.032, 8.924], [-6.246, -3.608, 8.989], [-6.251, 3.593, 9.0], [-7.951, 0.868, 11.289], [-4.524, -0.42, 11.308], [-10.368, -3.309, 11.314], [-6.845, -4.456, 11.333], [-8.396, -7.14, 11.504], [-4.351, -3.717, 13.059], [-7.462, -1.92, 13.058], [-1.762, 0.817, 13.103], [-4.83, 2.589, 13.106], [-6.171, 0.321, 13.71], [-3.055, -1.478, 13.712], [-8.756, -4.151, 13.715], [-11.89, -2.343, 13.716], [-9.016, -0.98, 14.847], [-5.887, -2.784, 14.86], [-3.28, 1.731, 14.929], [-0.153, -0.074, 14.945], [-7.662, 1.367, 15.791], [-4.533, -0.436, 15.791], [-10.259, -3.132, 15.798], [-7.132, -4.938, 15.8], [-3.678, -2.569, 16.492], [-6.808, -0.762, 16.492], [-12.532, -3.461, 16.502], [-9.407, -5.265, 16.503], [-8.06, -2.937, 17.516], [-11.187, -1.132, 17.515], [-5.453, 1.576, 17.513], [-2.328, -0.229, 17.513], [-7.76, -6.027, 18.551], [-10.888, -4.22, 18.554], [-5.152, -1.509, 18.554], [-8.281, 0.296, 18.555], [-6.924, 2.642, 19.605], [-3.796, 0.836, 19.606], [-6.403, -3.68, 19.6], [-9.532, -1.874, 19.6], [-6.084, 0.488, 20.214], [-2.957, -1.318, 20.215], [-11.82, -2.224, 20.211], [-8.691, -4.029, 20.212], [-7.333, -1.682, 21.246], [-4.207, -3.487, 21.253], [-13.069, -4.391, 21.266], [-9.941, -6.198, 21.263], [-7.026, -4.768, 22.295], [-10.163, -2.957, 22.293], [-4.425, -0.245, 22.299], [-7.547, 1.558, 22.298]]}, "structure_relaxed_in_r2scan": {"lattice_angstrom": [[-6.256, 3.612, 0.0], [-8.341, -7.223, 0.0], [-0.02, 2.472, 39.03]], "species": ["Si", "Si", "Si", "Si", "Si", "Si", "Si", "Si", "Sc", "Sc", "Sc", "Sc", "Sc", "Sc", "Sc", "Sc", "S", "S", "S", "S", "S", "S", "S", "Cd", "Cd", "Cd", "Cd", "Cd", "S", "S", "S", "S", "S", "Cd", "Cd", "Cd", "Cd", "Cd", "S", "S", "S", "S", "S", "Cd", "Cd", "Cd", "Cd", "Cd", "S", "S", "S", "S", "S", "Cd", "Cd", "Cd", "Cd", "Cd", "S", "S", "S", "S", "S", "Cd", "Cd", "Cd", "Cd", "Cd", "S", "S", "S", "S", "S", "Cd", "Cd", "Cd", "Cd", "Cd", "S", "S", "S", "S", "S", "Cd", "Cd", "Cd", "Cd", "Sc", "S", "S", "S", "S", "Sc", "Sc", "Sc", "Sc", "Sc", "Sc", "Sc", "Sc", "Si", "Si", "Si", "Si", "Si", "Si", "Si", "Si", "Sc", "Sc", "Sc", "Sc", "Sc", "Sc", "Sc", "Sc", "Si", "Si", "Si", "Si", "Si", "Si", "Si", "Si", "Sc", "Sc", "Sc", "Sc", "Sc", "Sc", "Sc", "Sc"], "cartesian_positions_angstrom": [[-8.787, -3.094, -15.686], [-11.912, -1.287, -15.68], [-3.056, -0.392, -15.688], [-6.183, 1.411, -15.685], [-7.939, -5.244, -14.991], [-8.445, 1.108, -14.906], [-5.315, -0.699, -14.903], [-11.054, -3.414, -14.935], [-3.968, 1.637, -14.025], [-6.584, -2.894, -14.017], [-9.72, -1.102, -14.02], [-0.856, -0.193, -14.009], [-9.318, -4.28, -12.833], [-12.681, -2.34, -12.832], [-3.705, -1.494, -12.556], [-6.824, 0.307, -12.557], [-2.379, 0.852, -12.284], [-8.205, -2.029, -12.278], [-5.439, 2.619, -12.26], [-5.02, -3.878, -12.247], [-8.32, 1.34, -10.945], [-5.366, -0.767, -10.927], [-7.887, -5.104, -10.852], [-6.312, -3.683, -9.262], [-8.295, -7.122, -9.207], [-4.275, -0.067, -8.763], [-8.34, 0.115, -8.745], [-10.331, -3.664, -8.344], [-8.246, -2.344, -8.082], [-2.107, 1.094, -8.081], [-12.446, -2.428, -8.037], [-6.234, 1.4, -8.01], [-4.329, -2.525, -8.005], [-12.511, -2.408, -5.5], [-4.17, -2.408, -5.5], [-8.341, -2.408, -5.5], [-6.256, 1.204, -5.5], [-10.426, -6.019, -5.5], [-10.426, -3.612, -4.666], [-8.341, 0.0, -4.666], [-6.256, -3.612, -4.666], [-4.17, 0.0, -4.666], [0.0, 0.0, -4.666], [-10.426, -3.612, -2.112], [-8.341, 0.0, -2.112], [-6.256, -3.612, -2.112], [-4.17, 0.0, -2.112], [0.0, 0.0, -2.112], [-12.511, -2.408, -1.277], [-4.17, -2.408, -1.277], [-8.341, -2.408, -1.277], [-6.256, 1.204, -1.277], [-10.426, -6.019, -1.277], [-12.511, -2.408, 1.277], [-4.17, -2.408, 1.277], [-8.341, -2.408, 1.277], [-6.256, 1.204, 1.277], [-10.426, -6.019, 1.277], [-10.426, -3.612, 2.112], [-8.341, 0.0, 2.112], [-6.256, -3.612, 2.112], [-4.17, 0.0, 2.112], [0.0, 0.0, 2.112], [-10.426, -3.612, 4.666], [-8.341, 0.0, 4.666], [-6.256, -3.612, 4.666], [-4.17, 0.0, 4.666], [0.0, 0.0, 4.666], [-12.511, -2.408, 5.5], [-4.17, -2.408, 5.5], [-8.341, -2.408, 5.5], [-6.256, 1.204, 5.5], [-10.426, -6.019, 5.5], [-6.299, 1.175, 8.033], [-12.528, -2.376, 8.038], [-2.079, 1.181, 8.044], [-4.176, -2.447, 8.047], [-8.312, -2.436, 8.049], [-10.44, -3.621, 8.767], [-4.185, -0.01, 8.782], [-8.363, -0.032, 8.905], [-6.259, -3.615, 8.965], [-6.26, 3.589, 9.0], [-7.975, 0.827, 11.305], [-4.503, -0.384, 11.311], [-10.383, -3.332, 11.325], [-6.846, -4.475, 11.355], [-8.448, -7.246, 11.547], [-4.333, -3.7, 13.04], [-7.457, -1.899, 13.041], [-1.763, 0.84, 13.098], [-4.802, 2.595, 13.107], [-6.148, 0.354, 13.728], [-3.034, -1.444, 13.728], [-8.757, -4.143, 13.74], [-11.875, -2.347, 13.744], [-9.004, -0.957, 14.845], [-5.869, -2.756, 14.852], [-3.258, 1.762, 14.92], [-0.131, -0.039, 14.907], [-7.65, 1.385, 15.803], [-4.52, -0.419, 15.809], [-10.249, -3.118, 15.816], [-7.125, -4.927, 15.805], [-3.672, -2.564, 16.499], [-6.8, -0.758, 16.499], [-12.529, -3.458, 16.51], [-9.398, -5.265, 16.51], [-8.058, -2.94, 17.534], [-11.187, -1.133, 17.533], [-5.45, 1.572, 17.528], [-2.326, -0.231, 17.527], [-7.752, -6.02, 18.564], [-10.88, -4.213, 18.561], [-5.147, -1.509, 18.573], [-8.275, 0.299, 18.571], [-6.921, 2.646, 19.613], [-3.793, 0.839, 19.616], [-6.396, -3.672, 19.618], [-9.525, -1.866, 19.618], [-6.088, 0.475, 20.241], [-2.959, -1.33, 20.243], [-11.82, -2.232, 20.232], [-8.692, -4.037, 20.234], [-7.336, -1.69, 21.278], [-4.209, -3.493, 21.285], [-13.071, -4.394, 21.294], [-9.942, -6.201, 21.295], [-7.019, -4.77, 22.316], [-10.165, -2.954, 22.314], [-4.422, -0.246, 22.314], [-7.546, 1.558, 22.314]]}}, {"contact_face": "(010)", "contact_strains_percent": [4.5, -1.4], "area_angstrom2": 60.2, "formula": "Cd28S34Sc23Si16", "electron_barrier_eV": 0.32, "hole_barrier_eV": 1.85, "interface_energy_J_per_m2": -1.26, "rough_electron_barrier_at_the_opposite_face_eV": -0.79, "depth_of_the_deepest_atom_whose_bonding_differs_from_the_bulks_angstrom": 3.9, "k_mesh": [4, 4, 1], "largest_force_eV_per_angstrom": 0.102, "relaxation_settled": true, "thickest_mixed_layer_angstrom": 0.0, "contact_atoms": 39, "contact_atoms_over_3.6_angstrom_from_the_semiconductors": 24, "structure_from_the_learned_potential": {"lattice_angstrom": [[8.341, 0.0, 0.0], [4.17, 7.223, 0.0], [4.182, 2.525, 39.045]], "species": ["Si", "Si", "Si", "Si", "Sc", "Sc", "Sc", "Sc", "Sc", "Sc", "Sc", "Sc", "S", "S", "S", "S", "S", "Cd", "Cd", "S", "Cd", "S", "S", "Cd", "S", "Cd", "Cd", "Cd", "Cd", "S", "S", "S", "S", "Cd", "Cd", "Cd", "Cd", "S", "S", "S", "S", "Cd", "Cd", "Cd", "Cd", "S", "S", "S", "S", "Cd", "Cd", "Cd", "Cd", "S", "S", "S", "S", "Cd", "Cd", "Cd", "Cd", "S", "S", "S", "S", "Cd", "Cd", "Cd", "Cd", "S", "S", "S", "S", "S", "Sc", "Sc", "Sc", "Sc", "Sc", "Sc", "Sc", "Si", "Si", "Si", "Si", "Si", "Si", "Si", "Si", "Sc", "Sc", "Sc", "Sc", "Sc", "Sc", "Sc", "Sc", "Si", "Si", "Si", "Si"], "cartesian_positions_angstrom": [[11.531, 6.596, -15.51], [8.385, 4.779, -15.506], [2.139, 1.174, -15.442], [5.261, 2.975, -15.434], [4.745, 0.264, -14.995], [2.653, 3.888, -14.967], [5.784, 5.68, -14.944], [7.875, 2.078, -14.943], [11.566, 6.646, -12.853], [8.338, 4.771, -12.846], [2.228, 1.138, -12.694], [5.212, 2.869, -12.682], [9.078, 7.235, -12.5], [10.818, 4.234, -12.481], [7.877, 2.088, -12.341], [5.79, 5.69, -12.342], [3.633, 2.066, -10.723], [2.136, 3.461, -9.187], [4.035, 0.124, -9.105], [8.5, 4.906, -8.376], [6.356, 3.674, -8.572], [4.14, 4.725, -8.103], [6.158, 1.231, -8.09], [12.399, 7.164, -8.289], [1.964, 1.169, -7.981], [6.256, 1.204, -5.5], [8.341, 4.816, -5.5], [2.085, 1.204, -5.5], [4.17, 4.816, -5.5], [0.0, 0.0, -4.666], [10.426, 3.612, -4.666], [8.341, 7.223, -4.666], [6.256, 3.612, -4.666], [0.0, 0.0, -2.112], [10.426, 3.612, -2.112], [8.341, 7.223, -2.112], [6.256, 3.612, -2.112], [6.256, 1.204, -1.277], [8.341, 4.816, -1.277], [2.085, 1.204, -1.277], [4.17, 4.816, -1.277], [6.256, 1.204, 1.277], [8.341, 4.816, 1.277], [2.085, 1.204, 1.277], [4.17, 4.816, 1.277], [0.0, 0.0, 2.112], [10.426, 3.612, 2.112], [8.341, 7.223, 2.112], [6.256, 3.612, 2.112], [0.0, 0.0, 4.666], [10.426, 3.612, 4.666], [8.341, 7.223, 4.666], [6.256, 3.612, 4.666], [6.256, 1.204, 5.5], [8.341, 4.816, 5.5], [2.085, 1.204, 5.5], [4.17, 4.816, 5.5], [4.174, 4.799, 8.0], [2.082, 1.166, 8.024], [8.313, 4.75, 8.028], [6.283, 1.252, 8.099], [8.351, 7.184, 8.721], [4.185, 7.198, 8.912], [2.09, 3.554, 8.943], [6.234, 3.668, 9.024], [7.993, 6.874, 11.238], [3.036, 3.886, 11.265], [6.117, 4.863, 11.333], [11.989, 6.671, 11.36], [5.936, 1.101, 11.654], [3.326, 1.752, 13.986], [6.116, 3.866, 13.99], [4.339, 7.076, 14.015], [9.435, 5.693, 14.047], [5.81, 1.031, 14.062], [6.87, 6.391, 14.187], [3.627, 4.574, 14.193], [3.172, 1.88, 16.487], [6.322, 3.715, 16.493], [0.069, 0.081, 16.506], [9.431, 5.5, 16.516], [3.691, 4.586, 17.001], [6.839, 6.407, 17.005], [5.811, 1.008, 17.014], [8.919, 2.793, 17.078], [2.148, 3.695, 18.636], [5.271, 5.498, 18.612], [4.233, 0.089, 18.613], [7.354, 1.891, 18.638], [11.008, 6.404, 19.215], [1.626, 0.981, 19.206], [4.753, 2.795, 19.21], [7.876, 4.604, 19.224], [2.156, 3.701, 21.38], [5.273, 5.501, 21.366], [4.235, 0.087, 21.367], [7.352, 1.887, 21.382], [10.997, 6.4, 21.966], [1.626, 0.99, 21.936], [4.767, 2.802, 21.961], [7.884, 4.602, 21.98]]}, "structure_relaxed_in_r2scan": {"lattice_angstrom": [[8.341, 0.0, 0.0], [4.17, 7.223, 0.0], [4.181, 2.529, 39.043]], "species": ["Si", "Si", "Si", "Si", "Sc", "Sc", "Sc", "Sc", "Sc", "Sc", "Sc", "Sc", "S", "S", "S", "S", "S", "Cd", "Cd", "S", "Cd", "S", "S", "Cd", "S", "Cd", "Cd", "Cd", "Cd", "S", "S", "S", "S", "Cd", "Cd", "Cd", "Cd", "S", "S", "S", "S", "Cd", "Cd", "Cd", "Cd", "S", "S", "S", "S", "Cd", "Cd", "Cd", "Cd", "S", "S", "S", "S", "Cd", "Cd", "Cd", "Cd", "S", "S", "S", "S", "Cd", "Cd", "Cd", "Cd", "S", "S", "S", "S", "S", "Sc", "Sc", "Sc", "Sc", "Sc", "Sc", "Sc", "Si", "Si", "Si", "Si", "Si", "Si", "Si", "Si", "Sc", "Sc", "Sc", "Sc", "Sc", "Sc", "Sc", "Sc", "Si", "Si", "Si", "Si"], "cartesian_positions_angstrom": [[11.527, 6.596, -15.514], [8.38, 4.78, -15.499], [2.132, 1.166, -15.438], [5.262, 2.974, -15.433], [4.741, 0.268, -15.02], [2.655, 3.882, -14.994], [5.783, 5.679, -14.959], [7.871, 2.077, -14.958], [11.544, 6.641, -12.854], [8.354, 4.793, -12.831], [2.21, 1.112, -12.702], [5.216, 2.861, -12.695], [9.07, 7.255, -12.533], [10.831, 4.222, -12.518], [7.88, 2.081, -12.354], [5.78, 5.692, -12.353], [3.629, 2.07, -10.712], [2.144, 3.466, -9.178], [4.052, 0.124, -9.121], [8.503, 4.907, -8.348], [6.359, 3.676, -8.63], [4.147, 4.73, -8.081], [6.167, 1.233, -8.075], [12.413, 7.17, -8.34], [1.973, 1.164, -7.967], [6.256, 1.204, -5.5], [8.341, 4.816, -5.5], [2.085, 1.204, -5.5], [4.17, 4.816, -5.5], [0.0, 0.0, -4.666], [10.426, 3.612, -4.666], [8.341, 7.223, -4.666], [6.256, 3.612, -4.666], [0.0, 0.0, -2.112], [10.426, 3.612, -2.112], [8.341, 7.223, -2.112], [6.256, 3.612, -2.112], [6.256, 1.204, -1.277], [8.341, 4.816, -1.277], [2.085, 1.204, -1.277], [4.17, 4.816, -1.277], [6.256, 1.204, 1.277], [8.341, 4.816, 1.277], [2.085, 1.204, 1.277], [4.17, 4.816, 1.277], [0.0, 0.0, 2.112], [10.426, 3.612, 2.112], [8.341, 7.223, 2.112], [6.256, 3.612, 2.112], [0.0, 0.0, 4.666], [10.426, 3.612, 4.666], [8.341, 7.223, 4.666], [6.256, 3.612, 4.666], [6.256, 1.204, 5.5], [8.341, 4.816, 5.5], [2.085, 1.204, 5.5], [4.17, 4.816, 5.5], [4.162, 4.804, 8.018], [2.064, 1.168, 8.046], [8.32, 4.748, 8.048], [6.262, 1.259, 8.146], [8.332, 7.183, 8.712], [4.168, 7.201, 8.899], [2.099, 3.559, 8.948], [6.228, 3.687, 9.022], [8.07, 6.887, 11.291], [3.008, 3.817, 11.344], [6.102, 4.901, 11.374], [11.994, 6.639, 11.41], [5.964, 1.11, 11.608], [3.343, 1.749, 13.973], [6.133, 3.848, 13.971], [4.322, 7.139, 14.014], [9.451, 5.694, 14.034], [5.854, 1.041, 14.075], [6.879, 6.395, 14.221], [3.603, 4.555, 14.209], [3.17, 1.879, 16.481], [6.326, 3.717, 16.479], [0.072, 0.083, 16.495], [9.43, 5.497, 16.516], [3.683, 4.578, 16.97], [6.838, 6.406, 16.976], [5.815, 1.009, 16.992], [8.914, 2.793, 17.048], [2.147, 3.695, 18.636], [5.274, 5.498, 18.605], [4.222, 0.082, 18.616], [7.358, 1.892, 18.645], [11.005, 6.408, 19.183], [1.622, 0.986, 19.187], [4.754, 2.789, 19.178], [7.877, 4.595, 19.204], [2.156, 3.697, 21.382], [5.262, 5.503, 21.376], [4.232, 0.096, 21.378], [7.35, 1.883, 21.382], [10.996, 6.398, 21.939], [1.623, 0.988, 21.926], [4.764, 2.803, 21.93], [7.881, 4.602, 21.957]]}}], "notes_on_the_results": {"notes": ["in cells 1 and 2 the two interfaces together are rich in the semiconductor's anions, as the search could choose among a face's endings and add atoms; a real contact with fewer to draw on could have another barrier", "at electron barriers under 0.18 eV the Fermi level is inside r²SCAN's own conduction band, whose electrons may hold the barrier up", "in 1 of its 2 cells the two crystals have mixed, so the interface isn't abrupt: the barrier there is that of the mixed layer found, and not of the contact's own crystal and face, and the interface energy includes the heat of that reaction, as far as this thin cell and short search let it go", "the search could add or remove atoms at the chemical potentials given, as if from a reservoir, and the interface energy includes what that gained; had the two crystals been their only source, with pure elements left over, the same cells would give 0.19 J/m², or less if those elements reacted in turn", "the calculated gap is 0.2 to 0.4 eV narrower than the measured one"]}, "run_times": ["structure search with the learned potential PET-MAD, 2 runs (101 to 132 atoms): 558 to 588 s each on 16 vCPUs (Intel Xeon).", "r²SCAN relaxation in our DFT code, 2 runs (101 to 132 atoms): 166 to 266 s each on 16 vCPUs (AMD EPYC).", "r²SCAN single point in our DFT code (132 atoms): 971 s on 16 vCPUs (Intel Xeon).", "r²SCAN single point in our DFT code (101 atoms): 133 s on 16 vCPUs (AMD EPYC)."]}